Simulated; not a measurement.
{"formula": "CaZrCl6", "space_group": "P-31c", "property": "refractive index and optical absorption", "method": {"name": "r²SCAN+rVV10 by independent particles, moved to HSE06's gap, without excitons, local fields, phonons or spin–orbit coupling", "program": "dft", "known_error": "In our tests on 54 crystals with direct gaps over 1.2 eV, it missed the refractive index measured below the gap by 3% on average, while Abbe numbers were about a quarter too high, and absorption near the edge was often only half the measured."}, "notes": ["The onsets rest on HSE06's gap, which is too narrow in such halides, and leave out excitons, which lower a real edge and so take back part of that error. In our tests on five, that gap lay from 1.5 eV under the measured edge of absorption to 0.3 above it.", "The remaining notes are on the crystal's structure and ground state.", "The gap of a halide in r²SCAN+rVV10 is typically 25 to 35% too narrow, by our tests."], "values": {"refractive_index_at_long_wavelengths": 1.86, "electronic_permittivity": 3.44, "refractive_index_at_589_nm": 1.9, "refractive_index_at_589_nm_by_polarisation": {"across c": 1.9, "along c": 1.91}, "birefringence_at_long_wavelengths": 0.005, "birefringence_at_589_nm": 0.006, "abbe_number": 25, "onset_of_direct_absorption_at_1_per_μm_eV": 4.92, "onset_above_band_gap_eV": 0.07, "onset_of_direct_absorption_at_10_per_μm_eV": 4.96, "direct_absorption_at_589_nm_per_μm": 0, "efficiency_of_an_ideal_solar_cell_0.5_μm_thick_by_direct_absorption_percent": 0.0}, "structure": {"cell": {"a": 6.397, "c": 11.93}, "sites": [["Ca", "2b", 0, 0, 0], ["Zr", "2c", "1/3", "2/3", 0.25], ["Cl", "12i", 0.0111, 0.3557, 0.1311]], "relaxed_in": "r²SCAN+rVV10", "starting_structure": "a calculated one, made by putting other elements into a structure from the Materials Project or the Crystallography Open Database and relaxing it with the learned potential PET-OMat"}, "ground_state": {"method": "r²SCAN+rVV10", "program": "dft", "energy_above_hull_meV_per_atom": 5, "magnetic_order": "none"}, "notes_on_the_results": {"notes": ["Every transition is moved up by 0.91 eV, which makes the least direct gap 4.92 eV, as in HSE06. The band gap in HSE06 is 4.85 eV, and without phonons nothing is absorbed between the two.", "The transition across r²SCAN+rVV10's least direct gap, at M, is forbidden or nearly so: its Kane energy 2|p|²/m is under 0.01 eV. The first transition at that point whose mean Kane energy is 1 eV or more lies 0.51 eV higher. But absorption is strong just above that gap, so the transition across the least direct gap doesn't describe the edge.", "The polarisations' onsets lie close together: their spread, from where one reaches 1 per μm to where all do, is 0.01 eV.", "Up to 12 eV, the mean ε₂, smoothed by 0.1 eV, has peaks of 6.1 at 5.6 eV and 4.5 at 8.8 eV."]}, "run_times": {"this_property": ["HSE06 single point with band energies (16 atoms, 18 k-points, bands at 3 k-points): 21 s on 16 vCPUs (AMD EPYC).", "r²SCAN+rVV10 single point with independent-particle optics (16 atoms, 48 k-points, 161 bands, k·p interpolation between the k-points): 87 s on 4 vCPUs (Intel Xeon).", "r²SCAN+rVV10 single point with independent-particle optics (16 atoms, 48 k-points, 1 k-point for the optics, 58 empty bands): 37 s on 4 vCPUs (Intel Xeon).", "Together these used 14 vCPU-minutes."]}}